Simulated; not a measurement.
{"formula": "Ba2AlSbTe5", "space_group": "Cmc2_1", "property": "electric field gradients and quadrupole couplings", "method": {"name": "r²SCAN+rVV10", "program": "dft", "known_error": "In our tests on 74 crystals, 83 quadrupole couplings of various elements lay typically 10% from the measured ones, and within 25% four times in five, though small ones can be far off."}, "notes": ["The gradients are for atoms at rest. Vzz is the tensor's principal value of largest size. A coupling is the size of eQVzz/h, for the isotope's tabulated quadrupole moment Q (Stone, IAEA, INDC(NDS)-0833, 2021). A site's number counts its element's sites in the structure's order.", "Spin–orbit coupling is left out, which can move the gradients at and beside Sb and Te. In our tests it moved some heavy elements' by next to nothing, and Bi's in Bi₂Se₃ by over half.", "The remaining notes are on the crystal's structure and ground state.", "The gap in r²SCAN+rVV10 is typically 20 to 30% too narrow, by our tests."], "caution": "The crystal's structure or ground state is in some doubt; see the notes after the results.", "structure": {"cell": {"a": 4.49, "b": 20.324, "c": 13.985}, "sites": [["Ba", "4a", 0, 0.1127, 0], ["Ba", "4a", 0, 0.1277, 0.3718], ["Al", "4a", 0, 0.4361, 0.2507], ["Sb", "4a", 0, 0.2118, 0.6608], ["Te", "4a", 0, 0.0452, 0.645], ["Te", "4a", 0, 0.2836, 0.0169], ["Te", "4a", 0, 0.3132, 0.3168], ["Te", "4a", 0, 0.3523, 0.684], ["Te", "4a", 0, 0.5022, 0.4087]], "relaxed_in": "r²SCAN+rVV10", "starting_structure": "a calculated one from the Alexandria database"}, "values": {"sites": {"Ba1": {"Vzz_1e21_V_per_m2": -5.62, "asymmetry": 0.54, "isotope": "137Ba", "quadrupole_coupling_size_MHz": 32.1, "highest_NQR_line_MHz": 16.8}, "Ba2": {"Vzz_1e21_V_per_m2": -4.28, "asymmetry": 0.56, "isotope": "137Ba", "quadrupole_coupling_size_MHz": 24.4, "highest_NQR_line_MHz": 12.8}, "Al": {"Vzz_1e21_V_per_m2": -0.99, "asymmetry": 0.5, "isotope": "27Al", "quadrupole_coupling_size_MHz": 3.49, "highest_NQR_line_MHz": 1.0}, "Sb": {"Vzz_1e21_V_per_m2": -8.15, "asymmetry": 0.14, "Vzz_axis": "along b (towards a neighbouring Te)", "isotope": "121Sb", "quadrupole_coupling_size_MHz": 107, "highest_NQR_line_MHz": 32.0}, "Te1": {"Vzz_1e21_V_per_m2": 26.1, "asymmetry": 0.6}, "Te2": {"Vzz_1e21_V_per_m2": -35.7, "asymmetry": 0.35}, "Te3": {"Vzz_1e21_V_per_m2": 5.91, "asymmetry": 0.13}, "Te4": {"Vzz_1e21_V_per_m2": 43.6, "asymmetry": 0.19}, "Te5": {"Vzz_1e21_V_per_m2": 24.7, "asymmetry": 0.18}}}, "ground_state": {"method": "r²SCAN+rVV10", "program": "dft", "energy_above_hull_meV_per_atom": 20, "magnetic_order": "none"}, "notes_on_the_results": {"notes": ["Among the atoms of Sb, Vzz lies along 2 different directions.", "By Löwdin's projections, Sb's p orbital along the axis of Vzz holds 0.90 electrons, and the two across it 0.86 each on average. These counts move charge from anions to cations, so they compare only between sites with like neighbours, and to about 0.03 electron. In our tests an imbalance of under 0.2 electron followed the gradient poorly.", "The remaining notes are on the crystal's structure and ground state.", "The crystal lies 20 meV per atom above another structure of this formula, one built by analogy with a form of Ba₂GaSbTe₅, in space group Pnma."]}, "run_times": {"this_property": ["r²SCAN+rVV10 single point with electric field gradients (18 atoms, 81 k-points): 26 s on 16 vCPUs (AMD EPYC).", "r²SCAN+rVV10 single point (18 atoms, 81 k-points): 37 s on 16 vCPUs (AMD EPYC).", "Together these used 17 vCPU-minutes."]}}